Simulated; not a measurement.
{"film": "amorphous In–Ga–Zn oxide (In:Ga:Zn = 3:1:2)", "defect": "one added H", "method": "Plane-wave PAW DFT in VASP 6.6.1, with the potentials In_d, Ga_d_GW, Zn, O and H, at 450 eV, in a periodic amorphous cell of about 72 metal atoms, made self-consistent at the one k-point (¼, ¼, ¼). Each run begins with a rough one in PBEsol, which in a charged cell gives a BRMIX warning, as it starts from neutral atoms. Every run is a single point at a structure that r²SCAN relaxed in our DFT code, in a cell that a learned potential had quenched. A defect's structure is a minimum from a search about one site. It needn't be the lowest there, nor its charge the stable one. The cell has one defect for about 100 O, and a uniform background cancels any charge. Its O are matched to the perfect film's by the least movement, which also names any vacant site, and a distance from the defect is from the nearest of that site and its H. r²SCAN and LAK are meta-GGAs, and HSE06 is a screened hybrid. A quadrupole coupling, as NMR sees it, is C_Q = eQV_zz/h, where V_zz is the largest principal value in size of the electric field gradient at the nucleus, with the atoms at rest and no spin. η is that tensor's asymmetry, from 0 to 1, and near 1 the sign of C_Q means little. Q is 2.85783 for ²H, −25.58 for ¹⁷O, 772 for ¹¹⁵In, 107 for ⁷¹Ga and 122 for ⁶⁷Zn, in mb (Pyykkö, Mol. Phys. 116, 1328, 2018), the last good to 8%. The cores are frozen, so their polarisation is left out. The atoms described are any H, any hydroxyl's O, the nearest metal to any H on metal and, where electrons are trapped, the nearby metal or pair of metals whose spheres gain most s electrons in r²SCAN. Beside an H, those must also match the metals that hold the electrons in our DFT code. If that leaves no O or no metal, the most changed one is added, which is that within 4 Å whose 1s level the defect moves most, up or down. In, Ga and Zn count as bonded to O within 2.65, 2.35 and 2.5 Å, and to H within 2.45, 2.2 and 2.25, and H to O within 1.3.", "film's_making": "The film is modelled by 7 cubic, periodic and stoichiometric cells of 168 atoms, with no surface and no hydrogen of their own. A learned potential cooled each from a melt, at 10 K/ps from 1,900 to 700 K, at no pressure. 1 more of this film's cells was dropped for beginning to crystallise. r²SCAN relaxed the cells to zero pressure, though a cube keeps a shear stress of about 1 GPa, and aged them: it put a vacancy (neutral, and +2) or a proton at each O, or a hydride beside each metal atom, relaxed, undid that and relaxed again, and kept any form that was over 0.04 eV lower with no O–O or metal–metal bond. A wider search can still find lower ones. A sputtered or ALD film isn't made so, and its structure may differ.", "known_errors": "Against PySCF's r²SCAN with all electrons in 11 small molecules, the gradients at In, Ga and Zn were on average 10 to 12% too small with the usual potentials, and 2 to 4% with semicore ones, which free the next s and p shells. With either they were about 4% too small at O, and 3% too large at H. In four cells of amorphous InGaZnO₄, semicore potentials raised In's by 10%, Ga's by 9% and Zn's by 4%. No value here is corrected for that. In five defects' cells with the usual potentials, a cutoff of 600 eV or four k-points moved an element's in r²SCAN by under 1% on average. No larger cell was tried, and no second code has repeated a film.", "lab_check": "Against seven measured couplings of Zn, Ga and O in crystalline oxides and hydroxides, r²SCAN's median miss was 20%, which misses our bar of 15%, LAK's 20% and HSE06's 18%. r²SCAN's were 20 to 26% too small at three Ga, 43% at the one Zn, and up to 17% too large at three O. With semicore potentials, which we tried afterwards, its median miss was 18%. We found none at In or H, or in a film.", "series": "Quadrupole couplings: added H atoms in amorphous In–Ga–Zn oxide (In:Ga:Zn = 3:1:2)", "cell": {"name": "cell 4, site 139", "atoms_with_no_defect": "In36 Ga12 Zn24 O96", "side_Å": 12.93, "film's_density_g/cm³": 6.19}, "charge": "−1", "hydrogen_is": "H on metal", "atoms_within_4_Å_of_the_defect_or_described_below,_by_their_numbers_in_this_cell,_xyz_in_Å": "H 168: 0.00 0.00 0.00; In 32: 1.46 0.39 -0.94; Ga 47: -1.33 -0.59 1.60; Zn 59: -0.98 2.12 -0.02; O 154: -1.89 -1.39 0.03; O 91: -1.35 1.27 1.74; O 99: 0.90 2.48 -0.35; O 104: 0.30 -1.30 2.39; O 151: 2.70 -0.80 0.43; O 141: 1.27 -1.59 -2.00; O 105: -1.86 1.41 -1.73; In 6: -0.66 -2.46 -1.73; O 139: 0.84 1.17 -2.84; In 28: 2.20 -0.40 2.40; O 127: 1.64 1.69 2.50; Zn 61: 2.38 -2.44 -0.56; Zn 64: -0.99 0.52 -3.36; O 77: 0.62 -3.52 -0.07; In 29: -3.52 0.39 -0.95; O 113: 3.41 1.25 -1.05; O 166: -1.61 -1.27 -3.27; Zn 56: 0.96 3.10 -2.14; Zn 68: 1.89 3.31 1.07; In 13: -0.24 2.02 3.41", "about_this_form": ["This form came from a search for H on metal, which usually isn't the lowest at this charge: in r²SCAN a hydroxyl beside a metal–metal bond is often lower."], "nuclei": [{"nucleus": "²H of atom 168", "is": "an H on metal", "neighbours_(and_how_many_O_each_metal_has)": "In at 1.78 Å (5 O), Ga at 2.16 Å (4 O); nearest O at 2.35 and 2.54 Å", "C_Q_MHz": {"r²SCAN": 0.061, "LAK": 0.063, "HSE06": 0.062}, "η": {"r²SCAN": 0.12, "LAK": 0.12, "HSE06": 0.12}}, {"nucleus": "¹⁷O of atom 99", "is": "the most changed O within 4 Å", "neighbours_(and_how_many_O_each_metal_has)": "Zn at 1.90 Å (4 O), Zn at 1.92 Å (4 O), Zn at 1.93 Å (4 O), In at 2.25 Å (5 O)", "from_the_defect_Å": 2.66, "in_the_perfect_film": "Zn at 1.94 Å (4 O), Zn at 1.96 Å (4 O), Zn at 1.98 Å (4 O), In at 2.13 Å (5 O)", "moved_from_there_Å": 0.23, "in_the_perfect_film_in_r²SCAN": {"C_Q_MHz": -1.83, "η": 0.18}, "C_Q_MHz": {"r²SCAN": 1.5, "LAK": 1.43, "HSE06": 1.5}, "η": {"r²SCAN": 0.3, "LAK": 0.32, "HSE06": 0.29}}, {"nucleus": "¹¹⁵In of atom 32", "is": "the nearest metal to an H on metal", "neighbours": "O at 2.14, 2.15, 2.20, 2.25 and 2.26 Å; H at 1.78 Å; nearest metal Zn at 3.00 Å", "from_the_defect_Å": 1.78, "in_the_perfect_film": "O at 2.10, 2.11, 2.12, 2.12 and 2.13 Å; nearest metal Zn at 2.94 Å", "moved_from_there_Å": 0.22, "in_the_perfect_film_in_r²SCAN": {"C_Q_MHz": 311, "η": 0.12}, "C_Q_MHz": {"r²SCAN": -234, "LAK": -235, "HSE06": -244}, "η": {"r²SCAN": 0.63, "LAK": 0.62, "HSE06": 0.63}}], "other_atoms_within_4_Å": {"columns": "the atom (and its neighbours), its distance from the defect in Å, C_Q in MHz in the perfect film in r²SCAN, the same here in r²SCAN, LAK and HSE06, and η here in r²SCAN", "rows": ["Ga 47 (4 O and 1 H, was 5 O) 2.16 23.2 19.6 19.9 20.4 0.57", "Zn 59 (4 O) 2.34 14.9 13.7 13.9 13.9 0.07", "O 154 (In3Ga) 2.35 -3.23 -3.68 -3.57 -3.79 0.17", "O 91 (In2GaZn) 2.54 4.25 3.39 3.27 3.45 0.51", "O 104 (In3Ga) 2.73 -3.33 -3.32 -3.16 -3.45 0.59", "O 151 (In3Zn) 2.85 1.38 -1.53 -1.44 -1.62 0.83", "O 141 (In3Zn) 2.86 3.22 2.32 2.16 2.52 0.05", "O 105 (InZn3) 2.90 -2.63 -2.68 -2.59 -2.80 0.41", "In 6 (6 O) 3.08 -306 302 298 319 0.90", "O 139 (InGaZn2) 3.18 2.70 2.52 2.38 2.60 0.88", "In 28 (5 O) 3.28 -142 -160 -160 -171 0.93", "O 127 (In2Zn2) 3.44 -2.65 -2.42 -2.36 2.49 0.92", "Zn 61 (5 O) 3.45 -19.1 -19.5 -19.8 -20.1 0.42", "Zn 64 (4 O) 3.54 -19.2 -18.8 -18.9 -19.6 0.80", "O 77 (In3Zn) 3.57 3.60 3.80 3.53 4.04 0.69", "In 29 (6 O) 3.67 -185 194 192 203 0.93", "O 113 (In2Ga) 3.78 4.87 4.65 4.31 4.89 0.35", "O 166 (InZn2) 3.86 3.06 3.08 2.85 3.21 0.35", "Zn 56 (4 O) 3.89 24.5 25.3 25.8 25.8 0.30", "Zn 68 (4 O) 3.96 18.0 22.4 22.8 22.9 0.48", "In 13 (5 O) 3.98 335 331 327 346 0.54"]}, "run_times": ["r²SCAN ground state, with core levels and field gradients, in VASP, 2 runs (168 to 169 atoms): 775 to 1,009 s each on 16 vCPUs (AMD EPYC, Intel Xeon).", "LAK ground state, with core levels and field gradients, in VASP (169 atoms): 851 s on 16 vCPUs (Intel Xeon).", "HSE06 ground state, with core levels and field gradients, in VASP (169 atoms): 2,987 s on 16 vCPUs (AMD EPYC)."]}